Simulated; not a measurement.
{"formula": "Cs2Cr2UO9(NO3)2", "space_group": "P-1", "property": "effective masses", "method": {"name": "r²SCAN without spin–orbit coupling or phonons, as the bare bands' conductivity masses, averaged over each edge's carriers at 300 K", "program": "The DFT code and BoltzTraP2 26.3.1"}, "notes": ["A carrier's mass is the harmonic mean over directions.", "The distance to the next band is the least at one k-point, among the states within 0.1 eV of the edge.", "A density-of-states mass gives the effective density of states at 300 K, and can lie under the conductivity mass where a band isn't parabolic.", "Values are capped at 50 mₑ. A heavier mass is only rough, and the interpolation's noise can make it far too light.", "In reality an actinide's 5f bands are much changed by spin–orbit coupling and by correlation, which are left out, so the figures for any edge that is made of them are only a rough guide.", "Coordinates of k are in the reciprocal axes of the conventional cell.", "The remaining notes are on the crystal's structure and ground state.", "Where empty 5f levels set the gap, that in r²SCAN can be far narrower than a hybrid functional's, and we haven't tested it against measurement.", "With spin–orbit coupling a gap in r²SCAN is usually too narrow, so it needn't be nearer the real one than the gap without."], "caution": "Some of these results are doubtful; see the notes after them.", "values": {"electron_mass_mₑ": "over 50", "electron_masses_by_direction_mₑ": {"at 10° from b": "over 50", "at 4° from a": "over 50", "at 4° from the normal to the ab plane": "over 50"}, "electron_density_of_states_mass_mₑ": 18, "effective_density_of_conduction_states_at_300_K_per_cm3": 1.9e+21, "conduction_bottom_at": "zone-boundary point k = (0.5, 0, 0)", "distance_to_the_next_conduction_band_eV": 0.13, "hole_mass_mₑ": "over 50", "hole_masses_by_direction_mₑ": {"at 2° from [1−1−1]": 33, "at 9° from [1−11]": "over 50", "at 11° from [110]": "over 50"}, "hole_density_of_states_mass_mₑ": 19, "effective_density_of_valence_states_at_300_K_per_cm3": 2.2e+21, "valence_top_at": "near k = (0.27, 0.07, −0.2)", "distance_to_the_next_valence_band_eV": 0.0}, "structure": {"cell": {"a": 8.227, "b": 8.381, "c": 11.883, "alpha": 71.27, "beta": 88.65, "gamma": 79.13}, "sites": [["Cs", "2i", 0.1891, 0.3584, 0.3947], ["Cs", "2i", 0.2285, 0.0952, 0.0663], ["Cr", "2i", 0.3188, 0.8098, 0.4518], ["Cr", "2i", 0.4906, 0.6757, 0.2564], ["U", "2i", 0.2793, 0.7685, 0.7726], ["N", "2i", 0.1429, 0.1407, 0.7271], ["N", "2i", 0.1854, 0.5626, 0.0104], ["O", "2i", 0.0835, 0.7529, 0.7221], ["O", "2i", 0.0929, 0.2924, 0.7084], ["O", "2i", 0.1248, 0.027, 0.8256], ["O", "2i", 0.1309, 0.4779, 0.1013], ["O", "2i", 0.1532, 0.7259, 0.9738], ["O", "2i", 0.1728, 0.7045, 0.4732], ["O", "2i", 0.2198, 0.0816, 0.6506], ["O", "2i", 0.2605, 0.9933, 0.3545], ["O", "2i", 0.2758, 0.4945, 0.9437], ["O", "2i", 0.3029, 0.6935, 0.2174], ["O", "2i", 0.3764, 0.8315, 0.5773], ["O", "2i", 0.4046, 0.5146, 0.7358], ["O", "2i", 0.4344, 0.1738, 0.8358], ["O", "2i", 0.4711, 0.7867, 0.8284], ["O", "2i", 0.4917, 0.6958, 0.4]], "relaxed_in": "r²SCAN", "starting_structure": "a measured one from the Crystallography Open Database"}, "ground_state": {"method": "r²SCAN", "program": "dft", "energy_above_hull_meV_per_atom": 0, "magnetic_order": "none"}, "notes_on_the_results": {"notes": ["The conduction band comes within 0.02 eV of its bottom at a point near k = (0.27, 0.07, −0.2) too.", "Electrons, whose edge lies at the zone-boundary point k = (0.5, 0, 0): 130 mₑ at 10° from b, 770 at 4° from a and 4000 at 4° from the normal to the ab plane, with a harmonic mean of 320. Their band comes within 0.02 eV of that edge at a point near k = (0.27, 0.07, −0.2), where the gap counts as direct. Their density-of-states mass, with all bands and valleys, is 17.9 mₑ. At the edge's own wavevector, the next band lies 0.14 eV higher. Among the states within 0.1 eV of the edge, that vertical distance falls to about 0.13 eV.", "Holes, whose edge lies at a point near k = (0.27, 0.07, −0.2): 32.7 mₑ at 2° from [1−1−1], 110 at 9° from [1−11] and 410 at 11° from [110], with a harmonic mean of 71. Their density-of-states mass, with all bands and valleys, is 19.4 mₑ. At the edge's own wavevector, the next band lies 0.06 eV lower. Among the states within 0.1 eV of the edge, that vertical distance falls to zero.", "With spin–orbit coupling the valence top is at Γ, so the holes' masses may differ from these.", "The interpolation failed our checks on a uniform k-mesh of 75 points, so these masses are from one of 224, with any finer points near the band edges.", "A check of the slopes at some points suggests that the interpolation makes the holes about 13% too heavy.", "The remaining notes are on the crystal's structure and ground state.", "The ground state's band edges weren't searched for again with spin–orbit coupling, so its gap with that may be too wide."], "on_the_method": {"known_error": "We have no test on bands as narrow as its electrons' and holes', whose masses depend strongly on the functional, and whose real carriers often hop as small polarons."}}, "run_times": {"this_property": ["r²SCAN single point with band energies, 10 runs (44 atoms, 18 k-points): from 13 s (bands at 1 k-point) to 2.1 min (bands at 320 k-points) on 16 vCPUs (AMD EPYC), summing to 11 min.", "BoltzTraP2, band interpolation and Boltzmann transport, 2 runs (44 atoms, 19 bands): 3 s (52 irreducible k-points) and 6 s (161 irreducible k-points) on 4 vCPUs (AMD EPYC).", "Together these used 3.0 vCPU-hours."]}}